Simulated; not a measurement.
{"material": "amorphous La₅₄Al₄₆ oxynitride with 28% N", "family": "amorphous high-κ oxides", "design": {"base": "Al", "second": "La", "second_percent": 54, "third": null, "third_percent": 0, "fourth": null, "fourth_percent": 0, "nitrogen": 28}, "nominal_atomic_percent": {"Al": 19.86, "La": 23.32, "N": 15.91, "O": 40.91}, "method": "One cell of this glass, which learned potentials quenched from the melt and DFT then relaxed. One cell's values scatter about the glass's. Springs kept the hot anions from pairing. So fast a quench leaves more disorder than a real glass has, and the composition may really crystallise or unmix. VASP then calculated the cells in r²SCAN+rVV10 at one k-point, without spin. A cell counts as relaxed if no force is over 0.15 eV/Å. A learned potential proposes how the ions follow a strain or a field, and directions in which it slides are pinned. That can leave one cell's modulus a fifth too high. The moduli are Voigt's averages, an upper bound. Neighbours are counted within 1.32 times the cation's usual distance to its three nearest anions, and their means are over the cations. The mean bond length averages each kind of bond's median. The formation energy is from the elements' crystals and molecules, whose runs had their own cutoff and k-meshes, with no correction. The electrons' responses are plain r²SCAN's. The spectrum is of independent electrons on a finer mesh, with the empty bands raised by HSE06's shift. Tauc's line is fitted where α is 30,000 to 200,000 per cm, and no gap is given where it ends well below the cells' lowest transitions. The index is at 633 nm, from ε∞ in a finite field, with that spectrum's dispersion.", "check_against_measurements": {"summary": "Against measurements on dense films and bulk glasses of oxides and oxynitrides, this method's mean error, and its root-mean-square error in a change, were: density 1% low and 5% (45 cases); Young's modulus 18% low and 21% (29 cases); index 1% high and 3% (34 cases); dielectric constant κ 3% low and 37% (76 cases); Tauc gap 13% low and 23% (31 cases, and 1 with no value). Over amorphous materials of all sorts, they were 1% high and 2% for 50 bond lengths, and 1% high and 13% for 53 coordination numbers. No formation energy or thermal conductivity was compared.", "properties": {"density": {"bar": "met", "least_change_taken_as_resolved": "12%"}, "Young's modulus": {"bar": "missed, with an error in a change of 21% (23% among films), against a bar of 11% and 64% for predicting no change", "least_change_taken_as_resolved": "26%"}, "refractive index": {"bar": "missed, with an error in a change of 4.1% among films, against a bar of 3.5% and 19% for predicting no change", "least_change_taken_as_resolved": "7%"}, "dielectric constant κ": {"bar": "missed, with an error in a change of 37% (45% among films), against a bar of 15% and 90% for predicting no change", "least_change_taken_as_resolved": "57%"}, "Tauc gap": {"bar": "missed, with an error in a change of 23%, against a bar of 9% and 39% for predicting no change", "least_change_taken_as_resolved": "26%"}, "mean bond length": {"bar": "missed, with an error in a change of 2.7% among films, against a bar of 2% and 22% for predicting no change", "least_change_taken_as_resolved": "4%"}, "mean coordination number": {"bar": "missed, with an error in a change of 13% (15% among films), against a bar of 10% and 69% for predicting no change", "least_change_taken_as_resolved": "17%"}}}, "known_limit": "In the comparison with measurements, five of nine films with much La or Zr had a calculated κ of 1.6 to 1.8 times the measured one, though two of LaLuO₃ had a third too little. So a rise in κ that comes from adding either may not be real.", "atoms_in_the_cell": {"Al": 20, "La": 24, "N": 16, "O": 42}, "density_g_per_cm3": 5.13, "youngs_modulus_gpa": 95.935, "mean_coordination": 5.341, "mean_bond_length_angstrom": 2.26, "formation_energy_ev_per_atom": -2.885, "bulk_modulus_gpa": 98.946, "shear_modulus_gpa": 35.839, "failures": [], "structure_from_the_learned_potential": {"cubic_cell_side_angstrom": 11.578, "positions_angstrom": {"Al": [[9.323, 10.622, 4.701], [6.67, 2.635, 8.145], [3.85, 2.415, 8.49], [9.488, 8.49, 6.995], [10.819, 11.142, 11.309], [11.154, 3.934, 6.052], [6.23, 10.831, 4.423], [9.46, 9.866, 9.684], [7.111, 2.836, 2.001], [4.609, 8.966, 2.962], [4.497, 6.626, 8.976], [4.751, 4.697, 6.771], [7.302, 8.072, 8.804], [2.054, 7.836, 2.975], [5.338, 0.544, 6.504], [2.488, 6.367, 6.395], [8.057, 5.601, 2.082], [7.429, 8.42, 3.094], [0.152, 6.984, 5.572], [10.782, 4.607, 0.827]], "La": [[10.9, 1.297, 3.169], [1.329, 4.575, 8.753], [3.907, 1.326, 3.241], [7.754, 2.654, 4.891], [1.301, 8.292, 8.621], [9.268, 2.395, 10.58], [1.149, 10.107, 5.062], [2.864, 10.299, 0.458], [5.377, 10.67, 9.075], [2.458, 6.324, 0.234], [10.037, 7.013, 10.569], [5.999, 7.933, 0.009], [1.301, 4.672, 3.287], [1.659, 0.199, 8.874], [10.057, 0.833, 7.311], [4.976, 1.902, 11.499], [7.812, 11.278, 1.333], [6.616, 4.745, 10.611], [1.974, 2.153, 5.873], [10.643, 8.365, 2.096], [5.027, 5.294, 3.223], [1.33, 2.346, 0.279], [8.175, 5.374, 7.412], [5.389, 7.915, 6.046]], "N": [[7.817, 10.094, 3.903], [5.813, 7.824, 3.749], [0.848, 5.309, 6.072], [7.855, 6.594, 9.687], [10.093, 9.435, 11.472], [8.17, 3.445, 8.793], [4.097, 5.893, 5.509], [5.344, 2.79, 9.384], [10.222, 8.505, 8.675], [3.798, 0.82, 7.493], [2.851, 6.463, 8.212], [4.57, 6.161, 10.713], [7.294, 2.333, 0.242], [1.49, 8.051, 6.323], [10.121, 0.077, 9.585], [7.466, 4.251, 3.176]], "O": [[0.126, 2.855, 7.407], [6.755, 0.95, 7.52], [9.07, 4.99, 0.696], [11.249, 3.868, 10.825], [8.668, 7.136, 2.793], [0.677, 6.492, 9.956], [1.66, 0.619, 4.028], [9.485, 0.824, 5.003], [2.893, 6.347, 2.612], [0.551, 7.346, 3.833], [5.659, 5.791, 7.866], [2.418, 2.344, 9.629], [10.762, 10.325, 3.654], [3.033, 9.017, 3.821], [5.51, 10.371, 6.045], [7.894, 1.456, 2.837], [2.941, 10.001, 9.616], [7.707, 7.996, 7.083], [5.122, 10.677, 3.037], [3.077, 0.961, 1.127], [11.521, 6.131, 1.236], [9.425, 3.957, 6.039], [0.088, 2.984, 4.647], [6.535, 6.003, 1.225], [6.188, 3.589, 6.57], [5.462, 8.263, 8.843], [5.292, 2.843, 2.151], [5.812, 1.004, 4.849], [3.016, 3.324, 4.08], [10.137, 0.682, 0.931], [1.408, 8.606, 1.516], [0.692, 0.066, 6.809], [10.063, 7.181, 5.994], [3.369, 3.686, 7.35], [2.404, 4.152, 0.96], [9.727, 10.104, 6.32], [11.353, 3.332, 1.922], [4.187, 8.552, 1.289], [5.289, 11.112, 11.235], [7.357, 9.069, 1.435], [0.967, 11.509, 11.193], [7.648, 9.665, 9.547]]}}, "structure_relaxed_by_dft": {"cubic_cell_side_angstrom": 11.558, "positions_angstrom": {"Al": [[9.287, 10.546, 4.676], [6.671, 2.52, 8.147], [3.842, 2.372, 8.484], [9.581, 8.316, 6.976], [10.776, 11.214, 11.254], [11.159, 4.042, 6.009], [6.165, 10.759, 4.404], [9.453, 9.951, 9.605], [7.106, 2.811, 2.036], [4.499, 8.924, 2.949], [4.534, 6.634, 8.944], [4.77, 4.648, 6.789], [7.346, 8.033, 8.762], [1.896, 7.903, 2.993], [5.259, 0.478, 6.488], [2.548, 6.366, 6.314], [8.03, 5.563, 2.122], [7.385, 8.359, 3.122], [0.177, 6.971, 5.581], [10.797, 4.663, 0.82]], "La": [[10.707, 1.371, 3.173], [1.425, 4.601, 8.774], [3.831, 1.248, 3.26], [7.679, 2.592, 4.913], [1.413, 8.297, 8.573], [9.27, 2.48, 10.686], [0.926, 10.145, 5.069], [2.782, 10.275, 0.492], [5.412, 10.64, 9.084], [2.451, 6.393, 0.289], [10.075, 7.099, 10.519], [5.993, 7.952, 0.036], [1.281, 4.662, 3.289], [1.617, 0.192, 8.839], [9.952, 1.312, 7.397], [5.002, 1.857, 11.51], [7.801, 11.211, 1.276], [6.568, 4.763, 10.606], [1.936, 2.175, 5.86], [10.488, 8.434, 2.055], [4.923, 5.223, 3.218], [1.343, 2.366, 0.292], [8.196, 5.274, 7.406], [5.466, 7.856, 6.014]], "N": [[7.744, 10.001, 3.955], [5.729, 7.784, 3.692], [0.972, 5.302, 5.891], [7.907, 6.551, 9.669], [10.007, 9.543, 11.424], [8.286, 3.202, 8.658], [4.182, 5.842, 5.5], [5.35, 2.728, 9.377], [10.266, 8.586, 8.652], [3.738, 0.806, 7.472], [2.914, 6.479, 8.135], [4.574, 6.189, 10.692], [7.268, 2.401, 0.261], [1.529, 8.044, 6.281], [10.091, 0.193, 9.541], [7.413, 4.221, 3.216]], "O": [[0.139, 3.055, 7.438], [6.677, 0.845, 7.514], [9.07, 4.974, 0.746], [11.284, 3.959, 10.791], [8.63, 7.065, 2.902], [0.746, 6.556, 9.934], [1.591, 0.639, 4.038], [9.374, 0.711, 5.188], [2.78, 6.422, 2.702], [0.373, 7.531, 3.866], [5.691, 5.711, 7.905], [2.406, 2.335, 9.614], [10.596, 10.485, 3.411], [2.906, 9.122, 3.731], [5.415, 10.287, 6.019], [8.012, 1.453, 2.824], [3.0, 10.015, 9.656], [7.783, 7.921, 7.045], [5.099, 10.615, 2.984], [3.069, 0.951, 1.117], [11.521, 6.181, 1.239], [9.424, 3.834, 6.032], [0.039, 2.992, 4.652], [6.54, 5.977, 1.211], [6.177, 3.51, 6.595], [5.513, 8.228, 8.792], [5.304, 2.72, 2.211], [5.759, 0.942, 4.842], [3.011, 3.317, 4.033], [10.126, 0.805, 0.87], [1.31, 8.633, 1.483], [0.608, 0.213, 6.806], [10.151, 6.775, 6.323], [3.376, 3.674, 7.374], [2.454, 4.197, 0.966], [10.078, 9.599, 5.903], [11.332, 3.357, 1.893], [4.123, 8.495, 1.253], [5.51, 11.074, 11.282], [7.502, 8.969, 1.441], [0.951, 11.526, 11.153], [7.661, 9.647, 9.463]]}}, "run_times": ["melt and quench on the learned potential PET-MAD-S 1.6 (with VASP's single points, to correct its pressure), 6 runs (102 to 104 atoms): 7,485 to 7,653 s each on 4 vCPUs (AMD EPYC).", "r²SCAN+rVV10 relaxation in VASP, 6 runs (102 to 104 atoms): 748 to 1,532 s each on 16 vCPUs (AMD EPYC).", "r²SCAN response to a field in VASP, 4 runs (102 to 104 atoms): 1,927 to 4,958 s each on 16 vCPUs (AMD EPYC, Intel Xeon).", "r²SCAN+rVV10 force constants in VASP, 4 runs (102 to 104 atoms): 921 to 1,756 s each on 16 vCPUs (AMD EPYC).", "r²SCAN+rVV10 elastic constants in VASP, 6 runs (102 to 104 atoms): 1,694 to 3,883 s each on 16 vCPUs (AMD EPYC).", "HSE06 levels in VASP, 4 runs (102 to 104 atoms): 271 to 539 s each on 16 vCPUs (AMD EPYC, Intel Xeon).", "r²SCAN optical spectrum in VASP, 4 runs (102 to 104 atoms): 911 to 1,494 s each on 16 vCPUs (AMD EPYC, Intel Xeon)."]}